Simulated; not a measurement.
{"formula": "NiV2Se4", "space_group": "P-3m1", "property": "altermagnetism and spin splitting", "method": {"name": "r²SCAN+rVV10", "program": "dft", "known_error": "Its classing of a given order agreed with a second analysis for all 137 antiferromagnets in our tests, so it is as sure as the calculated order and structure."}, "notes": ["These values belong to the calculated collinear order, which may well not be the real one, and another order would have others.", "In the calculated order, spins are opposed in all of the Ni–V pairs at 3.00 Å and in none of the Ni–Ni pairs at 3.62 Å. The real crystal's pattern can be another.", "The remaining notes are on the crystal's structure and ground state.", "r²SCAN's large moments can open a gap in a chalcogenide or pnictide of Fe, Co or Ni that is really a metal, as FeSe is, though a real gap may also be over twice as wide.", "r²SCAN+rVV10 can choose the wrong magnetic order, or give one to a crystal that really has none."], "caution": "The crystal's structure or ground state is in some doubt; see the notes after the results.", "structure": {"cell": {"a": 3.619, "c": 11.705}, "sites": [["Ni", "1a", 0, 0, 0], ["V", "2c", 0, 0, 0.256], ["Se", "2d", "1/3", "2/3", 0.1173], ["Se", "2d", "1/3", "2/3", 0.6291]], "relaxed_in": "r²SCAN+rVV10", "starting_structure": "a calculated one from the Materials Project"}, "values": {"is_altermagnet": false, "largest_spin_moment_within_a_sphere_μB": 1.68}, "ground_state": {"method": "r²SCAN+rVV10", "program": "dft", "energy_above_hull_meV_per_atom": 69, "magnetic_order": "antiferromagnetic", "kind_of_order_is_decided_in_this_method": false}, "notes_on_the_results": {"notes": ["It isn't an altermagnet, since a translation takes one spin's atoms to the other's, which makes the two spins' bands the same at every k-point. None of the orders that were searched is one.", "The remaining notes are on the crystal's structure and ground state.", "The crystal's relaxation began in space group C2/m with 7 atoms in the primitive cell, and ended within 0.03 Å of the higher symmetry of space group P-3m1.", "Another structure of this formula, a measured one (COD 4344328) in space group C2/m, lies 51 meV per atom below the crystal.", "The magnetic order is undecided, since the lowest states are too close to rank with confidence."]}}